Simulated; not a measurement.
{"material": "amorphous Si₇₃Y₂₇ oxynitride with 48% N", "nominal_atomic_percent": {"N": 28.83, "O": 31.23, "Si": 29.15, "Y": 10.78}, "how_its_cells_were_made": "The learned potential PET-MAD-S 1.6 cooled 6 melts of about 99 atoms (starting temperature 3800 to 4300 K) at 84 to 95 K/ps, with its pressure corrected to DFT's, to 45% of their starting temperature, and then to 300 K in a few ps. VASP, in r²SCAN+rVV10 without spin, then relaxed each glass's atoms and volume at 0 K. Springs kept the hot anions from pairing. So fast a quench leaves more disorder than a real glass has, and the composition may really crystallise or unmix.", "cell": "Number 3 of 6. One cell's values scatter about the glass's.", "atoms_in_the_cell": {"N": 28, "O": 31, "Si": 29, "Y": 10}, "structure": {"method": "A learned potential's quench, last relaxed in r²SCAN+rVV10 by our DFT code.", "cubic_cell_side_angstrom": 10.654, "positions_angstrom": {"N": [[0.46, 9.16, 9.82], [2.05, 3.51, 5.62], [0.99, 9.38, 6.13], [10.44, 7.9, 4.01], [2.78, 8.08, 4.21], [9.07, 4.94, 7.96], [4.71, 5.83, 4.61], [0.05, 5.81, 5.69], [4.83, 2.41, 7.3], [0.54, 6.67, 8.28], [9.61, 8.88, 1.56], [3.15, 8.79, 1.18], [6.77, 3.57, 8.78], [6.98, 0.66, 8.35], [3.55, 6.23, 2.11], [1.11, 0.28, 1.16], [7.76, 2.78, 0.76], [1.3, 2.12, 3.3], [2.31, 1.47, 7.6], [3.07, 4.77, 8.74], [1.83, 6.68, 10.47], [10.07, 10.56, 4.01], [9.13, 0.4, 0.14], [4.87, 7.84, 6.34], [3.83, 3.49, 3.4], [0.24, 1.47, 5.77], [5.31, 8.17, 3.08], [8.52, 7.41, 7.05]], "O": [[5.44, 1.92, 10.41], [9.28, 2.63, 3.81], [2.04, 5.38, 3.92], [4.18, 10.35, 7.12], [9.5, 2.57, 9.36], [7.84, 8.87, 3.59], [3.55, 1.43, 5.07], [3.61, 0.77, 1.96], [6.58, 9.95, 6.02], [5.6, 4.28, 0.64], [4.65, 6.98, 10.32], [2.68, 6.27, 6.26], [10.37, 5.35, 2.85], [6.52, 5.18, 6.64], [7.98, 6.28, 1.43], [7.0, 8.5, 1.09], [10.37, 2.65, 1.23], [7.26, 1.99, 6.31], [6.4, 0.08, 2.1], [8.37, 5.96, 4.26], [2.21, 2.98, 0.8], [9.92, 6.78, 0.08], [3.23, 8.23, 8.88], [9.06, 10.4, 6.65], [0.52, 4.53, 9.87], [6.56, 3.43, 3.45], [6.25, 8.7, 8.3], [8.26, 8.33, 9.8], [6.88, 6.27, 8.92], [3.09, 0.26, 10.02], [0.51, 3.52, 7.61]], "Si": [[9.18, 2.05, 0.23], [0.39, 7.5, 9.81], [6.48, 3.23, 10.44], [7.59, 0.39, 6.8], [6.54, 9.19, 2.54], [7.61, 7.72, 8.44], [9.49, 9.15, 3.22], [7.39, 4.95, 8.01], [3.65, 7.92, 2.63], [1.66, 5.54, 9.1], [6.41, 2.16, 7.83], [9.87, 6.32, 7.2], [8.63, 7.64, 0.73], [3.78, 7.1, 5.31], [3.2, 7.72, 10.45], [10.43, 10.03, 0.48], [1.25, 2.44, 6.69], [1.64, 5.17, 5.51], [2.65, 2.6, 4.23], [1.21, 8.44, 4.79], [5.41, 9.28, 6.98], [10.13, 3.88, 8.76], [3.75, 1.27, 6.71], [2.8, 10.5, 0.93], [3.65, 5.18, 3.43], [9.97, 6.23, 4.16], [1.2, 1.94, 1.59], [10.41, 10.49, 5.74], [10.47, 1.65, 4.1]], "Y": [[5.8, 6.35, 1.3], [1.98, 9.89, 8.3], [4.55, 6.34, 8.2], [5.33, 2.1, 2.12], [8.42, 4.1, 2.59], [7.03, 10.46, 10.43], [5.56, 3.68, 5.25], [6.85, 7.21, 5.1], [1.36, 5.09, 1.45], [3.39, 2.58, 9.46]]}}, "density": {"method": "The volume that VASP's r²SCAN+rVV10 gave after the learned potential's quench.", "known_error": "It was 4% from the measured density (root mean square) in 45 oxide glasses and dense films.", "g_per_cm3": 3.56}, "thermal_conductivity": {"method": "Calculated by the harmonic theory of Allen and Feldman, in r²SCAN+rVV10 without spin, by our plane-wave PAW DFT code. That relaxed the cell's atoms again at its volume, to 0.003 eV/Å, and found its force constants by perturbation theory, at 500 eV and Γ. They were interpolated to 4×4×4 wavevectors, with the long-ranged forces of the Born charges. A mode's diffusivity sums its couplings to the others by the heat flux, and we gave that sum's delta function a Gaussian's standard deviation of 1.5 meV, which is four spacings of the lower half of the modes. The modes have Bose–Einstein statistics, and the structure is frozen at every temperature. Anharmonicity, the long free paths of sound waves, any electrons' heat and a film's interfaces are left out.", "known_error": "It usually reads low, and it failed its check on films. For about 55 bulk oxide glasses at room temperature, it gave a median 0.8 of the measured value, and 0.65 to 1.1 for eight in ten. About a quarter of those were measured as diffusivities, which we multiplied by our own heat capacities. For 19 oxide and nitride films the median was 0.8 too, but that range was 0.5 to 1.6, and it predicted the changes between one laboratory's films no better than assuming none. In–Zn and In–Ga–Zn oxides read 0.45 to 0.75, and no oxide of Hf or Zr could be checked. Other temperatures are nearly unchecked, and the cold values can be much lower still, as Si₃N₄'s was at 100 K.", "at_300_k_w_per_m_k": 0.928, "along_x_y_and_z_at_300_k_w_per_m_k": [0.989, 0.959, 0.835], "by_temperature_w_per_m_k": {"100 K": 0.414, "150 K": 0.604, "200 K": 0.744, "250 K": 0.848, "300 K": 0.928, "400 K": 1.04, "500 K": 1.1, "600 K": 1.15}}, "dielectric_response": {"method": "Perturbation theory in r²SCAN+rVV10 by our DFT code, on a shifted 2×2×2 mesh, with the ions' part from the harmonic modes at Γ. One soft mode can dominate that part in a cell.", "known_error": "These weren't themselves checked against measurements. In 356 oxide cells both constants were a median 2% above those of a method in VASP, whose static constant erred by about 25% against measured oxides. That one was 1.6 to 1.8 times too high for five of nine films with much La or Zr, and only 0.4 to 0.6 of the four highest measured constants, those of Nb₂O₅, SrTa₂O₆, LaLuO₃ and a bismuth borate.", "electronic_dielectric_constant": 3.57, "static_dielectric_constant": 9.96, "mean_born_charges_e": {"N": -2.38, "O": -2.06, "Si": 3.21, "Y": 3.75}}, "run_times": ["r²SCAN+rVV10 relaxation, perturbation theory with a field and Allen–Feldman sums in our DFT code (98 atoms): 446 s on 16 vCPUs (Intel Xeon)."]}